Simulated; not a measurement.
{"formula": "KHgScBr6", "space_group": "P-31c", "property": "orbital make-up of the electronic states", "method": {"name": "r²SCAN+rVV10, with Löwdin's projections of the states", "program": "our DFT code", "known_error": "In our tests on 61 crystals, our DFT code and VASP agreed within 0.05 eV on a centre and 1 point on a share nine times in ten, but another choice of orbitals often changes a share by 10 to 60% of itself, and typically moves a centre by 0.1 eV, or by 0.3 for an early metal's d and 0.7 for a metal's p."}, "notes": ["Our DFT code projects the states on free atoms' orbitals, made orthogonal by Löwdin's method, and our own script averages over energy, so counts and shares are approximate.", "A shell's centre is the mean energy of the middle 80% of its filled states, over all its element's atoms, and its marks are the means around their 10% and 90% points. Its count includes its share of the bonds, so a formally empty shell has one too.", "Energies are from the valence-band top, and states are counted down to −17 eV. A shell may have gaps between its marks, so its centre is a mean and needn't be a level. Weight in a distant band can pull a mark far out, and the centre too.", "The shares of the highest filled and the lowest empty state are means over any states that are degenerate with them. Those within 0.3 eV can differ, since a flatter band nearby can outweigh that state.", "The d shell of Sc is wide enough to take in part of the neighbours' states, so its weight in the filled states can be too high.", "These states are calculated without spin–orbit coupling, which would split Br 4p and Hg 5d.", "The remaining notes are on the crystal's structure and ground state.", "The gap of a halide in r²SCAN+rVV10 is typically 25 to 35% too narrow, by our tests."], "caution": "Some of these results are doubtful; see the notes after them.", "values": {"filled_shells": {"K 3p": {"electrons_per_atom": 6.0, "centre_eV": -11.93, "lower_mark_eV": -12.0, "upper_mark_eV": -11.9}, "Hg 5d": {"electrons_per_atom": 10.0, "centre_eV": -5.35, "lower_mark_eV": -5.5, "upper_mark_eV": -4.2}, "Sc 3d": {"electrons_per_atom": 1.5, "centre_eV": null, "lower_mark_eV": null, "upper_mark_eV": -1.1}, "Br 4p": {"electrons_per_atom": 5.5, "centre_eV": -1.43, "lower_mark_eV": -3.0, "upper_mark_eV": -0.3}}, "shares_within_0.3_eV_of_the_valence_band_top_percent": {"Br 4p": 91, "Hg 5d": 7, "the rest": 1}, "shares_within_0.3_eV_of_the_conduction_band_bottom_percent": {"Sc 3d": 33, "Br 4p": 23, "the rest": 43}, "shares_of_the_highest_filled_state_percent": {"Br 4p": 92, "Hg 5d": 7}, "shares_of_the_lowest_empty_state_percent": {"Sc 3d": 32, "Br 4p": 19, "the rest": 49}}, "structure": {"cell": {"a": 7.079, "c": 13.723}, "sites": [["K", "2b", 0, 0, 0], ["Hg", "2c", "1/3", "2/3", 0.25], ["Sc", "2d", "2/3", "1/3", 0.25], ["Br", "12i", 0.0168, 0.3796, 0.6356]], "relaxed_in": "r²SCAN+rVV10", "starting_structure": "a calculated one from the Alexandria database"}, "ground_state": {"method": "r²SCAN+rVV10", "program": "our DFT code", "energy_above_hull_meV_per_atom": 37, "magnetic_order": "none"}, "notes_on_the_results": {"notes": ["Part of Sc 3d lies far down, among the s bands, which pull its lower mark down to −9.2 eV, and can pull its centre too, which comes out at −2.13 eV, so neither is given as a value.", "The highest energy at which K 3p holds most of the states is −11.90 eV, and the next band begins 6.30 eV above that.", "The rest of the states lies in shells that aren't named, such as most elements' outer s, or in no orbital, as between the atoms. At the conduction-band bottom it is so large that the named shells are a poor description. Most metals' empty p shells aren't projected on, so their neighbours' counts and shares take in part of that weight."]}, "run_times": {"this_property": ["Our DFT code, r²SCAN+rVV10 single point with density of states (18 atoms, 48 k-points, 324-point k-mesh for the density of states): 41 s on 16 vCPUs (Intel Xeon)."]}}